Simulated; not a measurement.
{"formula": "LaMgPd4Sn2", "space_group": "R-3m", "property": "Bader charges", "method": {"name": "r²SCAN, with Bader's analysis of the density", "program": "our DFT code", "known_error": "In our tests on over 100 crystals, our DFT code's and VASP's mean charges of an element differed by 0.01 e in the median, and by about 0.3 e at most, in perchlorates, where our DFT code's match a calculation with all the electrons."}, "notes": ["Sites are numbered by element in the order of the structure's list, and are given only where an element's atoms differ by 0.05 e or more.", "A Bader charge is not an oxidation state: in a salt it's usually smaller, and in an alloy it also counts how the atoms share the space.", "Our own script averages the atoms' charges, and gives any maximum of the density on a bond between two like atoms of a non-metal or metalloid to those atoms.", "Electrons between the atoms, as in an electride, count as an atom's unless the density has a maximum there.", "The values leave out spin–orbit coupling."], "values": {"mean_charges_e": {"La": 1.6, "Mg": 1.61, "Pd": -0.94, "Sn": 0.28}, "charges_of_unlike_sites_e": {"Pd1": -0.84, "Pd2": -1.04}, "mean_basin_volumes_Å3": {"La": 22.5, "Mg": 5.3, "Pd": 22.0, "Sn": 20.6}}, "structure": {"cell": {"a": 4.523, "c": 26.617}, "sites": [["La", "3a", 0, 0, 0], ["Mg", "3b", 0, 0, 0.5], ["Pd", "6c", 0, 0, 0.135], ["Pd", "6c", 0, 0, 0.4013], ["Sn", "6c", 0, 0, 0.2405]], "relaxed_in": "r²SCAN", "starting_structure": "a calculated one from the Alexandria database"}, "ground_state": {"method": "r²SCAN", "program": "our DFT code", "energy_above_hull_meV_per_atom": 41, "magnetic_order": "none"}, "run_times": {"this_property": ["Our DFT code, r²SCAN single point with Bader charges (8 atoms, 722 k-points): 29 s on 4 vCPUs (AMD EPYC)."]}}